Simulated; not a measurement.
{"formula": "Sc2Ag3Sn3", "space_group": "Pmmm", "property": "plasma frequency and Fermi velocity", "method": {"name": "r²SCAN", "program": "The DFT code and BoltzTraP2 26.3.1", "known_error": "In our tests on 28 metals, its plasma frequencies missed the measured ones by 13% in the median and were mostly too high, most of all in the magnets Fe and FeSn, at 1.7 and 2.6 times the measured."}, "notes": ["BoltzTraP2 interpolated the bands from 3952 irreducible k-points. The sums over the Fermi surface are at 300 K, without spin–orbit coupling. The plasma frequency is Drude's, unscreened. All electrons are taken to have one mean free path λ, which isn't calculated. Correlations that make electrons heavier are left out.", "The remaining notes are on the crystal's structure and ground state.", "r²SCAN puts grey tin, the reference for Sn, about 0.1 eV per atom too far below white tin, the metal (against the real difference in Mehl et al., arXiv:2010.07168). So a metal's formation energy can be about 0.1 eV too high for each Sn atom, as our fit to measured intermetallics also finds, with a wide scatter. That changes its energy above the hull only where elemental Sn is a competing phase."], "values": {"plasma_frequency_eV": 4.0, "rms_fermi_velocity_1e5_m_per_s": 6.1, "resistivity_times_mean_free_path_1e-16_ohm_m2": 20.9, "lowest_plasma_frequency_eV": 3.73, "highest_plasma_frequency_eV": 4.2, "resistivity_times_mean_free_path_along_best_axis_1e-16_ohm_m2": 18.6, "resistivity_times_mean_free_path_along_worst_axis_1e-16_ohm_m2": 23.8}, "structure": {"cell": {"a": 4.356, "b": 4.563, "c": 8.323}, "sites": [["Sc", "2q", 0, 0, 0.2528], ["Ag", "1e", 0, 0.5, 0], ["Ag", "2t", 0.5, 0.5, 0.2362], ["Sn", "1b", 0.5, 0, 0], ["Sn", "1d", 0.5, 0, 0.5], ["Sn", "1g", 0, 0.5, 0.5]], "relaxed_in": "r²SCAN", "starting_structure": "a calculated one from the Alexandria database"}, "ground_state": {"method": "r²SCAN", "program": "dft", "energy_above_hull_meV_per_atom": 57, "magnetic_order": "none"}, "notes_on_the_results": {"notes": ["The plasma frequency is 4.20 eV along c, 4.04 along a and 3.73 along b, with a root mean square of 4.00. On their own k-mesh, these sums have 0.34 states per eV and atom at the Fermi level.", "The resistivity times λ is 18.6 × 10⁻¹⁶ Ω m² along c, 21.0 along a and 23.8 along b, with a harmonic mean of 20.9."]}, "run_times": {"this_property": ["r²SCAN single point with band energies (8 atoms, 280 k-points, bands at 90 k-points): 17 s on 4 vCPUs (AMD EPYC).", "r²SCAN single point with band energies, 10 runs (8 atoms, 280 k-points): from 9 s (bands at 230 k-points) to 28 s (bands at 1,318 k-points) on 16 vCPUs (AMD EPYC), summing to 3.0 min.", "BoltzTraP2, band interpolation and Boltzmann transport, 4 runs (8 atoms): from 5 s (4 bands, 90 irreducible k-points) to 13 s (5 bands, 1,386 irreducible k-points) on 4 vCPUs (Intel Xeon), summing to 31 s.", "BoltzTraP2, band interpolation and Boltzmann transport (8 atoms, 5 bands, 3,952 irreducible k-points): 88 s on 32 vCPUs (AMD EPYC).", "Together these used 99 vCPU-minutes."]}}